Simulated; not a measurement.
{"formula": "PtS", "space_group": "P4_2/mmc", "property": "point defect", "of": {"defect": "As on S's site"}, "method": {"name": "DD-RSH-CAM supercell at one k-point, with the atoms held where r²SCAN left them after a search in PBEsol, and corrected for its size", "program": "VASP 6.6.1, with our DFT code for the band gap and the permittivities, and pydefect 0.10.1 for the correction", "known_error": "Four deep acceptors' levels were 0.4 to 1.2 eV deeper than measured."}, "notes": ["Charges from +1 to −1 were calculated, in a supercell of 48 atoms whose images lie 9.9 Å apart. There, at one k-point, VASP relaxed seven defect structures with PBEsol, and then, with r²SCAN, the best at each charge that the defect held. A relaxation stops, often at its first step in the second functional, once it is predicted to gain under 4 meV more in the first or 8 meV in the second, and that gain is counted. One that runs out of steps may have up to 50 meV left. The size correction (after Kumagai and Oba) uses a static permittivity of 12.3 to 16.5 by axis.", "Only the nearest neighbours are listed, so longer bonds may be left out."], "caution": "Some of these results are doubtful; see the notes after them.", "structure": {"cell": {"a": 3.495, "c": 6.112}, "sites": [["Pt", "2c", 0, 0.5, 0], ["S", "2e", 0, 0, 0.25]], "relaxed_in": "r²SCAN", "starting_structure": "a measured one from the Crystallography Open Database"}, "values": {"host_band_gap_eV": 1.67, "stable_charges": [0, -1], "further_charges_may_be_stable": true, "transition_levels": [{"charges": "0/-1", "above_valence_band_eV": null, "below_conduction_band_eV": null}]}, "ground_state": {"method": "r²SCAN", "program": "our DFT code", "energy_above_hull_meV_per_atom": 0, "magnetic_order": "none"}, "notes_on_the_results": {"notes": ["VASP then ran DD-RSH-CAM on three of the defect's structures and on the perfect cell, with the atoms held. Those are the states that were stable in r²SCAN or might become so, and the hybrid hasn't tested any other charge. The valence-band top is the perfect cell's highest level, moved by r²SCAN's step from its k-point to the true top, and the gap of 1.7 eV is DD-RSH-CAM's by our DFT code. These values leave out spin–orbit coupling, which narrows the ground state's gap by 0.09 eV. DD-RSH-CAM's share of exact exchange falls from 100% at short range to 8% at long range, which is the inverse of the crystal's electronic permittivity, and is half way between at 0.3 Å. Where a band edge is made of d levels whose shell isn't full, DD-RSH-CAM's gap can be far too wide: by 1 to 3 eV in the monoxides from MnO to NiO (Liu et al., 2020, J. Phys.: Condens. Matter 32, 015502). In our tests it is 0.7 eV too wide in TiO₂, whose shell is empty, and in LiCoO₂, whose cobalt has no moment, it is 6.5 eV where HSE06 gives 4.2.", "A carrier that is widely spread in r²SCAN isn't shown to be localised in the hybrid. In so small a cell its exchange with itself and the size correction then make its level too deep, so that isn't settled. In our tests such acceptors came out 0.15 to 0.35 eV deeper than measured.", "A charge of +1 isn't counted, since its last carriers may belong to the host, and stay near the defect only in so small a cell. But it may be a real state of the defect.", "As the Fermi level rises through the gap, the defect's charge seems to go from +1 to 0, then −1. (+1/0) isn't settled, and came out 0.07 eV above the valence-band top and 1.60 eV below the conduction-band bottom. (0/−1) isn't settled, and came out 0.38 eV above the valence-band top and 1.29 eV below the conduction-band bottom.", "Counting from the valence-band top, the study from r²SCAN's energies, in HSE06's gap of 1.7 eV, has (0/−1) shallow, about 0.077 eV from its own band's edge by a hydrogen-like model.", "At a charge of −1, it has 4 Pt at 2.38 Å, where S had 4 Pt at 2.32 Å. At a charge of 0, with one unpaired electron and 47% of the atoms' spin on one As, three Pt and one S, it has 4 Pt at 2.35 to 2.38 Å, where S had 4 Pt at 2.32 Å. At a charge of +1, it has 4 Pt at 2.35 to 2.38 Å, where S had 4 Pt at 2.32 Å.", "The remaining notes are on the crystal's structure and ground state.", "Learned potentials relaxed some other structures of this formula and put them higher, and DFT didn't calculate them, so one may still be lower.", "At its size, the gap in r²SCAN is typically 20 to 40% too narrow, by our tests, and can be under half the real one."]}, "run_times": {"this_property": ["Our DFT code, r²SCAN DFPT permittivity and Born charges with their ground state (4 atoms, 486 k-points, 800-point k-mesh for the field's response in a reduced basis): 3.7 min on 4 vCPUs (Intel Xeon).", "Our DFT code, RPA@r²SCAN dielectric matrix at one q-point with its ground state (4 atoms, 8 k-points, 670 empty bands, 150 eV screening cutoff): 4 s on 4 vCPUs (AMD EPYC).", "Our DFT code, DD-RSH-CAM single point (4 atoms, 216 k-points): 9 s on 16 vCPUs (AMD EPYC).", "Our DFT code, DD-RSH-CAM's screened stand-in single point with band energies (4 atoms, 216 k-points, bands at 2 k-points): 18 s on 16 vCPUs (AMD EPYC).", "Our DFT code, r²SCAN single point (4 atoms, 128 k-points): 1 s on 4 vCPUs (AMD EPYC).", "Our DFT code, HSE06 single point with band energies (4 atoms, 216 k-points, bands at 2 k-points): 30 s on 16 vCPUs (AMD EPYC).", "Our DFT code, r²SCAN single point with band energies (4 atoms, 405 k-points, bands at 4 k-points): 3 s on 4 vCPUs (AMD EPYC).", "Our DFT code, r²SCAN DFPT Γ-point phonons, permittivity and Born charges with their ground state (4 atoms, 486 k-points, 800-point k-mesh for the field's response in a reduced basis): 63 s on 16 vCPUs (AMD EPYC).", "pydefect, finite-size charge corrections, 8 runs: 2 s each on 4 vCPUs (Intel Xeon), summing to 16 s.", "Its runs, timed or not, include those on the perfect crystal, and the semilocal search for the defect's structures."]}}